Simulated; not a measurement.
{"formula": "Ti3FePd2Al3", "space_group": "P-62m", "property": "electric field gradients and quadrupole couplings", "method": {"name": "r²SCAN", "program": "our DFT code", "known_error": "In our tests on 74 crystals, none a known magnet or with a U, 83 quadrupole couplings lay typically 10% from the measured ones, but small ones can be far off, and in four salts with nearly degenerate d orbitals Fe's Mössbauer splittings were mostly 1.6 to 3 times too large."}, "notes": ["The gradients are for atoms at rest. Vzz is the tensor's principal value of largest size. A coupling is the size of eQVzz/h, for the isotope's tabulated quadrupole moment Q (Stone, IAEA, INDC(NDS)-0833, 2021).", "The gradient at Pd is what is left of large parts that cancel. In our repeats of gradients over 0.3 × 10²¹ V/m² that passed our other checks, our DFT code's and VASP's sizes differed by over a quarter at 3 of 36 sites of Pd and 12 of 55 of Pt.", "The gradients are those of the magnetic state, whose order, uneven filling of the orbitals or slight distortion can give a site a gradient or an asymmetry that the structure's symmetry forbids. Where it makes a site's atoms differ, the largest is given. An NQR line leaves out the hyperfine field of that order, which would split it.", "The remaining notes are on the crystal's structure and ground state.", "r²SCAN puts the magnetic metals Cr, Fe and Co too low in energy beside many of their compounds, so one that has been made can seem unstable, most of all where that element is among its competing phases.", "r²SCAN can give a metal moments that are too large, or that the real one lacks, and can choose the wrong order."], "caution": "Some of these results are doubtful; see the notes after them.", "values": {"sites": {"Ti": {"Vzz_1e21_V_per_m2": -0.65, "asymmetry": 0.82, "isotope": "49Ti", "quadrupole_coupling_size_MHz": 3.88, "highest_NQR_line_MHz": 0.772}, "Fe": {"Vzz_1e21_V_per_m2": 1.65, "asymmetry": 0.0}, "Pd": {"Vzz_1e21_V_per_m2": 1.06, "asymmetry": 0.0, "isotope": "105Pd", "quadrupole_coupling_size_MHz": 16.9, "highest_NQR_line_MHz": 5.08}, "Al": {"Vzz_1e21_V_per_m2": 0.68, "asymmetry": 0.05, "Vzz_axis": "along c (towards a neighbouring Al)", "isotope": "27Al", "quadrupole_coupling_size_MHz": 2.39, "highest_NQR_line_MHz": 0.718}}}, "structure": {"cell": {"a": 7.313, "c": 2.914}, "sites": [["Ti", "3f", 0.2598, 0, 0], ["Fe", "1b", 0, 0, 0.5], ["Pd", "2c", "1/3", "2/3", 0], ["Al", "3g", 0.6169, 0, 0.5]], "relaxed_in": "r²SCAN", "starting_structure": "a calculated one from the Alexandria database"}, "ground_state": {"method": "r²SCAN", "program": "our DFT code", "energy_above_hull_meV_per_atom": 53, "magnetic_order": "ferrimagnetic"}, "notes_on_the_results": {"notes": ["By Löwdin's projections, Al's p orbital along the axis of Vzz holds 0.80 electrons, and the two across it 0.90 each on average. These counts move charge from anions to cations, so they compare only between sites with like neighbours, and to about 0.03 electron. In our tests an imbalance of under 0.2 electron followed the gradient poorly.", "At Ti, Fe and Pd, a coarser mesh of k-points may change the gradient by up to a quarter, or by 0.04 × 10²¹ V/m² where it is small.", "Where the asymmetry is near 1, Vzz's sign and axis say little."]}, "run_times": {"this_property": ["Our DFT code, r²SCAN single point with electric field gradients, 2 runs (9 atoms, spin-polarised): 86 s (1,782 k-points) and 2.2 min (3,388 k-points) on 16 vCPUs (AMD EPYC).", "Our DFT code, r²SCAN single point (9 atoms, 833 k-points, spin-polarised): 2.5 min on 4 vCPUs (AMD EPYC).", "Together these used 69 vCPU-minutes."]}}